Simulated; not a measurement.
{"formula": "Pr2(HPO3)3·H2O", "space_group": "P2_1/c", "property": "Bader charges", "method": {"name": "r²SCAN, with Bader's analysis of the density", "program": "our DFT code", "known_error": "In our tests on ten compounds of lanthanides with 4f in the core, our DFT code's charge on the lanthanide was 0.03 to 0.08 e higher than VASP's, and no other element's differed by more."}, "notes": ["Sites are numbered by element in the order of the structure's list, and are given only where an element's atoms differ by 0.05 e or more.", "A Bader charge is not an oxidation state: in a salt it's usually smaller, and in an alloy it also counts how the atoms share the space.", "Our own script averages the atoms' charges, and gives any maximum of the density on a bond between two like atoms of a non-metal or metalloid to those atoms.", "The remaining notes are on the crystal's structure and ground state.", "Pr is calculated as trivalent, with its 4f electrons held in the core, so their moment and levels are left out. Its PAW file is pslibrary's, regenerated with an added f projector that was set by agreement with VASP.", "Pr's filled 4f level can really lie above the anions' bands, and narrow the gap greatly.", "The gap in r²SCAN is usually too narrow, unless a real 4f level lies inside it."], "structure": {"cell": {"a": 9.631, "b": 8.044, "c": 13.61, "beta": 113.48}, "sites": [["Pr", "4e", 0.0903, 0.2132, 0.4621], ["Pr", "4e", 0.317, 0.0791, 0.2676], ["H", "4e", 0.1439, 0.7452, 0.3335], ["H", "4e", 0.2788, 0.0714, 0.83], ["H", "4e", 0.3057, 0.7297, 0.5213], ["H", "4e", 0.3607, 0.0308, 0.7516], ["H", "4e", 0.5026, 0.6075, 0.4795], ["P", "4e", 0.0446, 0.6157, 0.3286], ["P", "4e", 0.2679, 0.6951, 0.1], ["P", "4e", 0.4447, 0.2488, 0.0542], ["O", "4e", 0.057, 0.1681, 0.1144], ["O", "4e", 0.061, 0.0883, 0.2897], ["O", "4e", 0.14, 0.0363, 0.8795], ["O", "4e", 0.1444, 0.564, 0.0445], ["O", "4e", 0.1925, 0.6719, 0.6434], ["O", "4e", 0.3361, 0.1893, 0.1053], ["O", "4e", 0.3451, 0.1167, 0.7974], ["O", "4e", 0.3431, 0.1557, 0.453], ["O", "4e", 0.4114, 0.6181, 0.181], ["O", "4e", 0.4179, 0.6599, 0.8707]], "relaxed_in": "r²SCAN", "starting_structure": "a measured one from the Crystallography Open Database"}, "values": {"mean_charges_e": {"Pr": 2.38, "H": -0.1, "P": 3.67, "O": -1.53}, "charges_of_unlike_sites_e": {"H1": -0.58, "H2": 0.64, "H3": -0.59, "H4": 0.64, "H5": -0.6, "O1": -1.56, "O2": -1.56, "O3": -1.55, "O4": -1.56, "O5": -1.56, "O6": -1.55, "O7": -1.29, "O8": -1.55, "O9": -1.55, "O10": -1.55}, "mean_basin_volumes_Å3": {"Pr": 17.1, "H": 6.2, "P": 3.7, "O": 16.5}}, "ground_state": {"method": "r²SCAN", "program": "our DFT code", "energy_above_hull_meV_per_atom": 29, "magnetic_order_without_4f_moments": "none"}, "run_times": {"this_property": ["Our DFT code, r²SCAN single point with Bader charges (80 atoms, 40 k-points): 80 s on 16 vCPUs (Intel Xeon)."]}}